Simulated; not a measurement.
{"title": "On fluorinated β-Ga₂O₃(010), with 11.6 F per nm², one Ga atom takes 2 NH₂ in exchange for the surface's halide", "sort": "ligand exchange", "process": "A model of a step in thermal atomic layer etching. Materials and reagents are varied systematically, so this pair needn't be a known or workable etch.", "surface": "fluorinated β-Ga₂O₃(010), with 11.6 F per nm². The reacting atom is one of the top Ga atoms, chosen for its bonds to F. It starts with 3 F and 2 O as neighbours, of which no F is terminal.", "notation": "Each energy is that of its equation's right side less the left, so it's negative where energy is released. What isn't in square brackets is a gas.", "series": [{"series": "On fluorides and fluorinated surfaces, a metal atom takes 2 NH₂ in exchange for the surface's halide", "what_changes": "the surface", "here": "fluorinated β-Ga₂O₃(010), with 11.6 F per nm²"}, {"series": "On fluorinated β-Ga₂O₃(010), with 11.6 F per nm², one Ga atom takes 2 of an anionic ligand in exchange for the surface's halide", "what_changes": "the ligand", "here": "NH₂"}, {"series": "On fluorinated β-Ga₂O₃(010), with 11.6 F per nm², one Ga atom takes one NH₂ after another", "what_changes": "their number", "here": 2}], "method": {"slab": "The slab was cut from the bulk crystal, with 6 planes, of which the lowest 2 are held. Some of the top layer's O were each exchanged for two F, at places that were sought with the learned potential PET-MAD and ranked in r²SCAN+rVV10. Its back has the same ending, which is held too. For this record DFT relaxed all but the 48 held atoms of the slab's 136 (Ga₄₈O₅₆F₃₂), in a periodic cell of 11.59 by 12.21 Å at 104° (1.37 nm²) that is 30 Å high.", "dft": "Plane-wave PAW DFT in our DFT code, with a cutoff of 570 eV (around which the plane waves fade out), the Γ point alone, Gaussian smearing of 0.02 eV and a dipole correction. Each gas is one molecule in a box, at the same cutoff. Structures were converged on r²SCAN+rVV10's own forces, to 0.03 eV/Å unless a doubt says otherwise, by our optimiser, in which a learned potential only chooses the next point. Each energy is then a single point with a search for lower electronic states, magnetic ones included. The values in HSE06-D3(BJ), rev-vdW-DF2, RPBE and ωB97M-V are such single points on r²SCAN+rVV10's structures, and not those methods' own minima or saddles. RPBE has no dispersion term, so can put a state that dispersion binds, as it does a large adsorbed molecule, far too high.", "search": "Each changed surface was searched with the potential PET-MAD-S 1.6, learned from r²SCAN without spin, with D3(BJ) added, in 144 to 624 relaxations from random starts, short hot dynamics, ligands placed anew and hops of anions. Only forms in which every ligand is whole and bonded to the reacting atom, and no other metal atom has moved by over 1.6 Å, were counted. Those counts include a deeper search, from new starts and with more moves of anions, for the surface with 2 NH₂ on its Ga atom and 2 F fewer and the surface without its Ga atom and 3 F. The vacancy was also searched without the limit on moves. Molecules' shapes and spins were searched with the learned potential OrbMol-v2. DFT relaxed the lowest one or few of each, and its own lowest is given. A lower form may exist."}, "known_errors": ["This sort missed our check against the temperatures at which chlorosilanes and TiCl₄ begin to etch fluoride powders, which tests only an order. Over 17 cases, the energy of an atom's whole removal from one flat face in r²SCAN+rVV10 put 28 of 38 like pairs (74%) in the measured order, where the mark was 75% and chance gives 50%. Those cases rest on seven slabs, and no other ligand or sort of surface was tested.", "A search with twice the effort and another seed led DFT to a form of one of the changed surfaces over 0.1 eV lower in 11 of 46 repeated cases (by up to 1.33 eV). Those repeats were made without any deeper search. On halides, slabs with 1.5 to 2.1 times the atoms changed 12 cases' energies by 0.076 eV on average (2.1% of their mean size), and by at most 0.22. VASP, on the same structures and where it found the same total moments, changed 26 cases' energies by 0.035 eV on average (1.3% of their mean size), and by at most 0.18. A finer k-mesh changed 24 cases' energies by 0.007 eV on average (0.2% of their mean size), and by at most 0.08.", "With two or more ligands on the atom, one search alone can miss a far lower form. ", "Molecules and crystals passed our check of the changes between like cases, against measured or tabulated enthalpies, which include the vibrations that these energies lack. r²SCAN+rVV10's mean errors, with their shares of the enthalpies' mean size, were 0.17 eV (5%) for 19 sublimations of halides, 0.10 eV (9%) for 13 gaseous dimers and adducts, 0.31 eV (33%) for 9 gas reactions that each exchange two to four F for Cl (half of it from InF₃ alone) and 0.33 eV (35%) for 4 reactions that form gaseous acetylacetonates. In the first two groups its values mostly lie above the enthalpies. On r²SCAN+rVV10's structures the four shares were 4, 8, 50 and 52% in HSE06-D3(BJ); 11, 10, 39 and 46% in rev-vdW-DF2; 43, 42, 41 and 53% in RPBE; 4, 5, 35 and 24% in ωB97M-V.", "Energies are electronic ones, extrapolated to no smearing, with no zero-point, thermal or entropy terms and no spin–orbit coupling. They hold for this slab and coverage, and the slab's size wasn't varied for this case.", "These are differences between minima. No barrier was calculated, nor any decomposition of the ligands, and each gas is the one written molecule, though some would condense or form larger ones."], "values": [{"quantity": "energy to take up the last ligand from its acid", "definition": "[the surface with 1 NH₂ on its Ga atom and 1 F fewer] + NH₃ → [the surface with 2 NH₂ on its Ga atom and 2 F fewer] + HF", "eV": {"r²SCAN+rVV10": -0.06, "HSE06-D3(BJ)": -0.19, "rev-vdW-DF2": -0.14, "RPBE": 0.02, "ωB97M-V": -0.1}, "agreement": "The 4 methods with dispersion agree on the sign, and span 0.13 eV."}, {"quantity": "energy for the atom to leave with its ligands", "definition": "[the surface with 2 NH₂ on its Ga atom and 2 F fewer] → [the surface without its Ga atom and 3 F] + GaF(NH₂)₂", "eV": {"r²SCAN+rVV10": 6.22, "HSE06-D3(BJ)": 5.75, "rev-vdW-DF2": 5.33, "RPBE": 3.38, "ωB97M-V": 6.15}, "agreement": "The 4 methods with dispersion agree on the sign, and span 0.89 eV, or 14% of r²SCAN+rVV10's value. RPBE, without dispersion, has the same sign as r²SCAN+rVV10."}, {"quantity": "energy for the atom to leave as its plain halide", "definition": "[the starting surface] → [the surface without its Ga atom and 3 F] + GaF₃", "eV": {"r²SCAN+rVV10": 4.97, "HSE06-D3(BJ)": 4.35, "rev-vdW-DF2": 3.98, "RPBE": 2.21, "ωB97M-V": 4.9}, "agreement": "The 4 methods with dispersion agree on the sign, and span 0.99 eV, or 20% of r²SCAN+rVV10's value. RPBE, without dispersion, has the same sign as r²SCAN+rVV10."}, {"quantity": "energy of the whole removal from this site", "definition": "[the starting surface] + 2 NH₃ → [the surface without its Ga atom and 3 F] + GaF(NH₂)₂ + 2 HF", "eV": {"r²SCAN+rVV10": 5.72, "HSE06-D3(BJ)": 4.98, "rev-vdW-DF2": 4.66, "RPBE": 3.01, "ωB97M-V": 5.56}, "agreement": "The 4 methods with dispersion agree on the sign, and span 1.06 eV, or 19% of r²SCAN+rVV10's value. RPBE, without dispersion, has the same sign as r²SCAN+rVV10."}, {"quantity": "energy of the vacancy's healing", "definition": "[the surface without its Ga atom and 3 F] → [the surface without its Ga atom and 3 F, with its other metal atoms free to change sites]", "eV": {"r²SCAN+rVV10": -1.22, "HSE06-D3(BJ)": -1.05, "rev-vdW-DF2": -0.94, "RPBE": -0.64, "ωB97M-V": -1.12}, "agreement": "The 4 methods with dispersion agree on the sign, and span 0.28 eV, or 23% of r²SCAN+rVV10's value. RPBE, without dispersion, has the same sign as r²SCAN+rVV10."}], "notes": ["The energies of leaving and removal are to the vacancy at the atom's own site. Adding the energy of healing gives them once its neighbours have moved."], "states": {"about": "All of these are r²SCAN+rVV10's, unless a key names another method. An atom's number is its place in the cell, and a bonded neighbour is any atom within about 1.3 times the sum of the covalent radii. A slab's gap and edges are those of the whole thin slab at its k-points, surface states and underside included, so they aren't the material's own. Where a molecule has no bound empty level, its LUMO is a state of its box. The dipole is the whole cell's, and is positive where its positive end is on top. Numbers differ from state to state. Positions are those of the reacting atom, its ligands and their bonded neighbours, or of the atoms around a vacancy, with the vacuum along +z.", "each": [{"state": "the starting surface", "formula": "Ga₄₈O₅₆F₃₂", "bonded_neighbours_Å": {"Ga125": "O102 1.85, O116 1.87, F109 1.93, F131 1.94, F129 1.98"}, "bonds_that_tie_it_to_the_surface_Å": {"Ga125": [1.85, 1.87, 1.93, 1.94, 1.98]}, "bader_charges_e": {"Ga125": 2.11}, "gap_eV": {"r²SCAN+rVV10": 3.34, "HSE06-D3(BJ)": 4.58}, "band_edges_from_the_vacuum_eV": {"r²SCAN+rVV10": {"highest_filled": -8.92, "lowest_empty": -5.59}, "HSE06-D3(BJ)": {"highest_filled": -9.83, "lowest_empty": -5.24}}, "dipole_e_Å": 0.0, "positions_Å": "O102 4.33 -0.01 13.62; F109 5.69 2.14 14.81; O116 2.88 2.11 14.84; Ga125 4.26 0.91 15.23; F129 5.79 0.00 16.08; F131 2.89 0.00 16.27"}, {"state": "the surface with 1 NH₂ on its Ga atom and 1 F fewer", "formula": "Ga₄₈NH₂O₅₆F₃₁", "other_starts_relaxed_by_dft_lie_higher_by_eV": [0.0, 0.41], "bonded_neighbours_Å": {"Ga125": "O102 1.85, O116 1.90, F109 1.92, F129 2.09, N136 1.99"}, "bonds_that_tie_it_to_the_surface_Å": {"Ga125": [1.85, 1.9, 1.92, 2.09]}, "ligands'_bonds_to_metal_atoms_Å": ["NH₂: N136–Ga125 1.99, N136–Ga127 1.99"], "rise_from_its_starting_place_Å": 0.02, "bader_charges_e": {"Ga125": 2.01, "N136": -1.26, "sum over the ligands": -0.42}, "gap_eV": {"r²SCAN+rVV10": 3.38, "HSE06-D3(BJ)": 4.63}, "dipole_e_Å": 0.36}, {"state": "the surface with 2 NH₂ on its Ga atom and 2 F fewer", "formula": "Ga₄₈N₂H₄O₅₆F₃₀", "other_starts_relaxed_by_dft_lie_higher_by_eV": [0.05], "bonded_neighbours_Å": {"Ga125": "O102 1.86, O116 1.92, F109 2.01, N135 2.05, N138 2.08"}, "bonds_that_tie_it_to_the_surface_Å": {"Ga125": [1.86, 1.92, 2.01]}, "ligands'_bonds_to_metal_atoms_Å": ["NH₂: N135–Ga125 2.05, N135–Ga127 1.96", "NH₂: N138–Ga125 2.08, N138–Ga126 2.00"], "rise_from_its_starting_place_Å": 0.07, "bader_charges_e": {"Ga125": 1.94, "N135": -1.26, "N138": -1.24, "sum over the ligands": -0.91}, "gap_eV": {"r²SCAN+rVV10": 3.39, "HSE06-D3(BJ)": 4.63}, "band_edges_from_the_vacuum_eV": {"r²SCAN+rVV10": {"highest_filled": -8.03, "lowest_empty": -4.64}, "HSE06-D3(BJ)": {"highest_filled": -8.92, "lowest_empty": -4.29}}, "dipole_e_Å": 0.67, "positions_Å": "O102 4.33 -0.02 13.63; F109 5.70 2.11 14.81; O116 2.88 2.07 14.85; Ga125 4.24 0.81 15.30; Ga126 7.32 -0.87 15.25; Ga127 1.54 -0.89 15.23; N135 2.77 0.00 16.47; H136 3.07 -0.69 17.15; H137 2.32 0.76 16.98; N138 5.87 -0.01 16.31; H139 6.30 0.74 16.86; H140 5.55 -0.70 16.99"}, {"state": "NH₃", "formula": "NH₃", "bonded_neighbours_Å": {"H1": "N2 1.01"}, "bader_charges_e": {"H1": 0.35, "N2": -1.05}}, {"state": "HF", "formula": "HF", "bonded_neighbours_Å": {"H1": "F2 0.92"}, "bader_charges_e": {"H1": 0.72, "F2": -0.72}}, {"state": "the surface without its Ga atom and 3 F", "formula": "Ga₄₇O₅₆F₂₉", "other_starts_relaxed_by_dft_lie_higher_by_eV": [0.31], "bonded_neighbours_Å": {"Ga125": "F129 1.74, O103 1.90, O102 1.94, O115 1.96, O113 2.07", "O115": "Ga117 1.78, Ga99 1.89, Ga125 1.96", "O102": "Ga81 1.84, Ga98 1.87, Ga125 1.94", "Ga117": "F131 1.72, F110 1.94, O115 1.78, O90 1.88", "F129": "Ga125 1.74", "F127": "Ga124 1.72", "Ga97": "O112 1.91, O101 1.92, O85 1.93, O105 2.07, O73 2.13, F110 1.94", "Ga124": "F127 1.72, F109 1.87, O114 1.83, O101 1.87"}, "gap_eV": {"r²SCAN+rVV10": 3.19, "HSE06-D3(BJ)": 4.46}, "dipole_e_Å": -0.48, "positions_Å": "Ga97 4.27 13.74 13.60; O102 1.35 11.76 13.66; O115 -0.17 13.72 14.86; Ga117 1.11 14.94 15.05; Ga124 4.48 10.82 15.21; Ga125 -0.06 11.77 14.98; F127 4.19 11.77 16.62; F129 -0.16 11.69 16.72"}, {"state": "GaF(NH₂)₂", "formula": "GaN₂H₄F", "bonded_neighbours_Å": {"Ga1": "F2 1.75, N6 1.80, N3 1.80"}, "bader_charges_e": {"Ga1": 1.78, "F2": -0.74, "N3": -1.3, "N6": -1.3}, "homo_lumo_gap_eV": {"r²SCAN+rVV10": 5.27, "HSE06-D3(BJ)": 5.95}, "positions_Å": "Ga1 8.01 8.32 8.34; F2 8.14 9.20 9.84; N3 9.24 8.74 7.10; H4 9.73 9.62 7.21; H5 9.07 8.54 6.13; N6 6.67 7.13 8.27; H7 6.69 6.37 7.61; H8 6.26 6.83 9.14"}, {"state": "GaF₃", "formula": "GaF₃", "bonded_neighbours_Å": {"Ga1": "F4 1.72, F2 1.72, F3 1.72"}, "bader_charges_e": {"Ga1": 2.07, "F4": -0.69}}, {"state": "the surface without its Ga atom and 3 F, with its other metal atoms free to change sites", "formula": "Ga₄₇O₅₆F₂₉", "other_starts_relaxed_by_dft_lie_higher_by_eV": [0.27, 0.5], "bonded_neighbours_Å": {"Ga124": "O112 1.88, O114 1.89, O102 1.91, O103 1.95, F127 1.94", "O114": "Ga116 1.81, Ga124 1.89, Ga99 1.94", "O102": "Ga81 1.82, Ga98 1.89, Ga124 1.91", "Ga116": "F130 1.72, F126 1.92, O114 1.81, O90 1.85", "F127": "Ga125 1.87, Ga124 1.94", "Ga97": "O85 1.89, O111 1.89, O101 1.93, O105 2.02, O73 2.20, F126 1.94", "Ga98": "O86 1.87, O112 1.88, O102 1.89, O107 1.96, O74 1.98", "Ga125": "F128 1.86, F127 1.87, F110 1.90, F109 1.90, O103 2.02, O104 2.03"}, "gap_eV": {"r²SCAN+rVV10": 3.37, "HSE06-D3(BJ)": 4.61}, "dipole_e_Å": -0.31}]}, "run_times": ["r²SCAN+rVV10 relaxation in our DFT code, with the learned potential PET-MAD choosing the steps, 12 runs (132 to 140 atoms): 33 to 250 s each on 16 vCPUs (AMD EPYC, Intel Xeon).", "r²SCAN+rVV10 single point in our DFT code, with a search for lower electronic states, 12 runs (132 to 140 atoms): 56 to 167 s each on 16 vCPUs (AMD EPYC, AMD EPYC 9755, Intel Xeon).", "search for low forms with the learned potential PET-MAD and D3(BJ), 5 runs (132 to 140 atoms): 1,475 to 3,575 s each on 16 vCPUs (AMD EPYC, Intel Xeon).", "search for low forms with the learned potential PET-MAD and D3(BJ), 3 runs (132 to 136 atoms): 1,759 to 1,982 s each on 32 vCPUs (AMD EPYC, Intel Xeon).", "rev-vdW-DF2 single point in our DFT code, with a search for lower electronic states, 5 runs (132 to 140 atoms): 44 to 100 s each on 16 vCPUs (AMD EPYC, Intel Xeon 6975P-C).", "RPBE single point in our DFT code, with a search for lower electronic states, 5 runs (132 to 140 atoms): 32 to 150 s each on 16 vCPUs (AMD EPYC, Intel Xeon).", "HSE06-D3(BJ) single point in our DFT code, with a search for lower electronic states, 3 runs (132 to 136 atoms): 14 to 20 s each on one H200.", "ωB97M-V single point in our DFT code, with a search for lower electronic states, 3 runs (132 to 136 atoms): 28 to 46 s each on one H200.", "HSE06-D3(BJ) single point in our DFT code, with a search for lower electronic states (138 atoms): 571 s on 16 vCPUs (AMD EPYC 9755).", "ωB97M-V single point in our DFT code, with a search for lower electronic states (138 atoms): 2,388 s on 16 vCPUs (Intel Xeon).", "HSE06-D3(BJ) single point in our DFT code, with a search for lower electronic states (140 atoms): 17 s on one H100.", "ωB97M-V single point in our DFT code, with a search for lower electronic states (140 atoms): 40 s on one H100.", "search for a molecule's low forms with the learned potential OrbMol-v2, 4 runs (2 to 8 atoms): 16 to 19 s each on 8 vCPUs (AMD EPYC).", "r²SCAN+rVV10 relaxation of a molecule in our DFT code, with the learned potential OrbMol-v2 choosing the steps, 4 runs (2 to 8 atoms): 12 to 32 s each on 16 vCPUs (AMD EPYC, Intel Xeon).", "r²SCAN+rVV10 single point of a molecule in our DFT code, with a search for lower electronic states, 4 runs (2 to 8 atoms): 29 to 81 s each on 8 vCPUs (AMD EPYC, AMD EPYC 9755, Intel Xeon).", "rev-vdW-DF2 single point of a molecule in our DFT code, with a search for lower electronic states, 4 runs (2 to 8 atoms): 18 to 109 s each on 8 vCPUs (AMD EPYC, Intel Xeon).", "RPBE single point of a molecule in our DFT code, with a search for lower electronic states, 4 runs (2 to 8 atoms): 9 to 29 s each on 8 vCPUs (AMD EPYC, AMD EPYC 9755, Intel Xeon).", "HSE06-D3(BJ) single point of a molecule in our DFT code, with a search for lower electronic states, 4 runs (2 to 8 atoms): 19 to 103 s each on 8 vCPUs (AMD EPYC, Intel Xeon).", "ωB97M-V single point of a molecule in our DFT code, with a search for lower electronic states, 3 runs (2 to 4 atoms): 61 to 191 s each on 8 vCPUs (AMD EPYC, Intel Xeon).", "a run of our DFT code that needed more memory (8 atoms): 248 s on 8 vCPUs (Intel Xeon).", "ωB97M-V single point of a molecule in our DFT code, with a search for lower electronic states (8 atoms): 112 s on 16 vCPUs (Intel Xeon)."]}